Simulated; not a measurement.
{"formula": "SrMgNiZn2", "space_group": "Imm2", "property": "orbital make-up of the electronic states", "method": {"name": "r²SCAN, with Löwdin's projections of the states", "program": "our DFT code", "known_error": "In our tests on 61 crystals, our DFT code and VASP agreed within 0.05 eV on a centre and 1 point on a share nine times in ten, but another choice of orbitals often changes a share by 10 to 60% of itself, and typically moves a centre by 0.1 eV, or by 0.3 for an early metal's d and 0.7 for a metal's p."}, "notes": ["Our DFT code projects the states on free atoms' orbitals, made orthogonal by Löwdin's method, and our own script averages over energy, so counts and shares are approximate.", "A shell's centre is the mean energy of the middle 80% of its filled states, over all its element's atoms, and its marks are the means around their 10% and 90% points. Its count includes its share of the bonds, so a formally empty shell has one too.", "In our tests against measurement (in arXiv:1505.05245 and arXiv:2007.11150), r²SCAN put the d states of Zn and Cd 1.6 to 3.2 eV too high.", "Energies are from the Fermi level, and states are counted down to −12 eV, or −17 for Zn 3d. A shell may have gaps between its marks, so its centre is a mean and needn't be a level. Weight in a distant band can pull a mark far out, and the centre too.", "Densities of states are of both spins, and are converged to about 5%, except beside narrow peaks and in dips. Those at the Fermi level are averaged over about 0.1 eV, so beside a steep edge they take in its tail.", "The empty d shell of Sr is projected on for the shares, and not for the counts.", "The d shell of Sr is wide enough to take in part of the neighbours' states, so its weight at the Fermi level can be too high."], "caution": "Some of these results are doubtful; see the notes after them.", "values": {"filled_shells": {"Ni 3d": {"electrons_per_atom": 9.2, "centre_eV": -1.48, "lower_mark_eV": -2.1, "upper_mark_eV": -0.9}, "Zn 3d": {"electrons_per_atom": 10.0, "centre_eV": -7.34, "lower_mark_eV": -7.6, "upper_mark_eV": -7.1}}, "states_at_the_fermi_level_per_eV_per_atom": 0.53, "mean_states_per_eV_per_atom_in_ranges_from_the_fermi_level": {"−1.5 to 0 eV": 0.93, "−0.3 to 0 eV": 0.49, "0 to 0.3 eV": 0.57, "0 to 1.5 eV": 0.54}, "shares_at_the_fermi_level_percent": {"Sr 4d": 26, "Ni 3d": 19, "Zn 3d": 1, "the rest": 54}, "states_at_the_fermi_level_per_eV_per_atom_of_its_element": {"Sr 4d": 0.7, "Ni 3d": 0.5, "Zn 3d": 0.008}}, "structure": {"cell": {"a": 4.245, "b": 4.238, "c": 11.28}, "sites": [["Sr", "2a", 0, 0, 0], ["Mg", "2b", 0, 0.5, 0.2393], ["Ni", "2a", 0, 0, 0.6091], ["Zn", "2a", 0, 0, 0.3947], ["Zn", "2b", 0, 0.5, 0.7318]], "relaxed_in": "r²SCAN", "starting_structure": "a calculated one from the Alexandria database"}, "ground_state": {"method": "r²SCAN", "program": "our DFT code", "energy_above_hull_meV_per_atom": 106, "magnetic_order": "none"}, "notes_on_the_results": {"notes": ["Within 1.5 eV of the Fermi level the density of states, per eV and atom and averaged over about 0.1 eV, is highest (2.76) at the lower end of that range. Within 1.5 eV of the Fermi level it is lowest (0.36) at the upper end of that range.", "The rest of the states lies in shells that aren't named, such as most elements' outer s, or in no orbital, as between the atoms. At the Fermi level it is so large that the named shells are a poor description. Most metals' empty p shells aren't projected on, so their neighbours' counts and shares take in part of that weight."]}, "run_times": {"this_property": ["Our DFT code, r²SCAN single point with density of states, 2 runs (5 atoms, 9×9×9 k-mesh, 17×17×17 k-mesh for the density of states): 27 to 51 s each on 16 vCPUs.", "Of these, the runs added for the analysis of the shells (methods run: r²SCAN) used 7.2 vCPU-minutes.", "Of these, the runs added for the analysis of the Fermi level (methods run: r²SCAN) used 14 vCPU-minutes.", "A calculation may also rest on runs that weren't added for it."]}}